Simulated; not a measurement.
{"formula": "KSb", "space_group": "P2_1/c", "property": "relaxed structure and ground state", "method": {"name": "vdW-DF3-opt2", "program": "VASP 6.6.1", "in_general": "The crystal is relaxed with density functional theory in VASP, a plane-wave PAW code, using vdW-DF3-opt2, a nonlocal van der Waals functional, with spin. DFT starts from a learned potential's guess (PET-MAD or PET-OMat) where that lies near the starting structure, and from the starting structure too where the guess goes far. A few collinear magnetic orders are tried wherever a moment survives, and the relaxation keeps the starting symmetry unless such an order lowers it. All this is at 0 K, for perfectly ordered crystals, without zero-point energy, spin–orbit coupling or a Hubbard U. VASP gives the energies, forces and stresses, and our own optimiser moves the atoms and the cell, with the stress corrected for the finite cutoff."}, "structure": {"cell": {"a": 7.143, "b": 6.941, "c": 13.327, "beta": 115.19}, "sites": [["K", "4e", 0.222, 0.0999, 0.3307], ["K", "4e", 0.2398, 0.6667, 0.5337], ["Sb", "4e", 0.3141, 0.1665, 0.6198], ["Sb", "4e", 0.3193, 0.6005, 0.2881]], "relaxed_in": "vdW-DF3-opt2", "starting_structure": "a measured one from the Crystallography Open Database", "before_relaxation": {"space_group": "P2_1/c", "cell": {"a": 7.156, "b": 6.917, "c": 13.355, "beta": 115.17}, "sites": [["K", "4e", 0.2189, 0.101, 0.3318], ["K", "4e", 0.2395, 0.6668, 0.5317], ["Sb", "4e", 0.3191, 0.1662, 0.6231], ["Sb", "4e", 0.3222, 0.6009, 0.2865]]}}, "values": {"volume_Å3_per_atom": 37.37, "density_g_per_cm3": 3.57, "formation_energy_eV_per_atom": -0.465, "band_gap_eV": 0.69, "least_direct_gap_eV": 0.72, "magnetic_order": "none"}, "measured": ["Measured at an unlisted temperature: a = 7.156 Å, b = 6.917 Å, c = 13.355 Å and β = 115.17° (Zeitschrift für Kristallographie 155, 307, 1981; COD 8103558). The relaxed volume is 0.1% smaller. In the measured cell, the relaxed fractional coordinates put every atom within 0.05 Å of its measured place."], "notes_on_the_results": {"notes": ["Relaxed KSb: space group P2_1/c, 16 atoms in the primitive cell, 37.37 Å³ per atom, 3.57 g/cm³", "Neighbours: K1 has 6 Sb at 3.50 to 3.65 Å and 2 K at 3.84 and 4.01 Å [1 more Sb at 4.20 Å]. K2 has 6 Sb at 3.55 to 3.78 Å and 3 K (1 at 3.84, 1 at 3.91 and 1 at 4.01 Å) [1 more Sb at 4.35 Å]. Sb1 has 2 Sb at 2.87 and 2.90 Å (109° apart) and 6 K at 3.54 to 3.78 Å [1 more K at 4.35 Å]. Sb2 has 2 Sb at 2.87 and 2.90 Å (114° apart) and 6 K at 3.50 to 3.64 Å [1 more K at 4.20 Å].", "Formation energy: −0.465 eV per atom, from bcc K (space group Im-3m) and rhombohedral Sb (space group R-3m).", "Magnetism: no moments survive from a start with parallel spins.", "Band gap (vdW-DF3-opt2): 0.69 eV, indirect, from a point near k = (0.14, 0, 0.3) to a point near k = (0.25, 0, −0.06). At their nearest, the two edges' k-points lie 0.17 Å⁻¹ apart. The least direct gap is 0.72 eV, at a point near k = (0.23, 0, −0.03). Here k is in the reciprocal axes of the conventional cell."]}, "run_times": {"this_calculation": ["VASP, vdW-DF3-opt2 single point (16 atoms, 12 k-points, spin-polarised, light settings): 2.1 min on 32 vCPUs (Intel Xeon).", "The learned potential PET-OMat, finite-difference Hessian to precondition DFT's relaxation, 2 runs (16 atoms): 11 to 15 s each on 4 vCPUs (AMD EPYC).", "VASP, vdW-DF3-opt2 relaxation, 2 runs (16 atoms): 6.6 min (36 k-points, 3 steps) and 13 min (18 k-points, 10 steps) on 32 vCPUs.", "VASP, vdW-DF3-opt2 single point with band energies (16 atoms, 36 k-points, bands at 152 k-points): 17 min on 32 vCPUs (AMD EPYC).", "Together these used 21 vCPU-hours."]}}